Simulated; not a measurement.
{"formula": "Ti3FeAl3Si2", "space_group": "P-62m", "property": "magnetocrystalline anisotropy and orbital moments", "method": {"name": "r²SCAN with spin–orbit coupling, in the projected form, by second variation, summed by tetrahedra", "program": "dft", "known_error": "On 20 ferromagnetic metals in our tests, given their measured structures and orders, it had the measured easy direction for 16 and the anisotropy constant within a factor of two for 10, but another order can reverse its sign. r²SCAN has no unique form for spins that can tilt. On 60 random magnets with small cells, in the DFT code but with smearing, older PAW data and coarser k-meshes, the spin–orbit part in its multicollinear form, which we trust less, differed from the projected form's by a median of 21%, and had the other sign for 6. In the projected form, second variation came within 10% of self-consistent runs for 56 of the 58 of those that had both."}, "notes": ["The anisotropy is for 0 K, and includes the dipolar energy. We haven't tested the orbital moments against measurements.", "The remaining notes are on the crystal's structure and ground state.", "r²SCAN puts the magnetic metals Cr, Fe and Co too low in energy beside many of their compounds, so one that has been made can seem unstable, most of all where that element is among its competing phases.", "r²SCAN can give a metal moments that are too large, or that the real one lacks, and can choose the wrong order."], "values": {"anisotropy_constant_MJ_per_m3": -0.063, "anisotropy_energy_meV_per_magnetic_atom": -0.052, "easy_plane_at_right_angles_to": "c", "direction_is_clear_of_the_k_point_error": true, "orbital_moments_μB": {"spins along c": {"Ti": -0.005, "Fe": 0.029}, "spins along a": {"Ti": -0.005, "Fe": 0.038}}}, "structure": {"cell": {"a": 6.407, "c": 3.725}, "sites": [["Ti", "3f", 0.3956, 0, 0], ["Fe", "1a", 0, 0, 0], ["Al", "3g", 0.7562, 0, 0.5], ["Si", "2d", "1/3", "2/3", 0.5]], "relaxed_in": "r²SCAN", "starting_structure": "a calculated one from the Alexandria database"}, "ground_state": {"method": "r²SCAN", "program": "dft", "energy_above_hull_meV_per_atom": 105, "magnetic_order": "antiferromagnetic"}, "notes_on_the_results": {"notes": ["In the calculated order, spins are opposed in all of the Fe–Fe pairs at 3.73 Å. The real crystal's pattern can be another.", "Spin–orbit coupling is added to the collinear state by second variation. In r²SCAN the spin moments within atomic spheres are Ti ±0.26, Fe ±1.22 μB.", "The spins lie in the plane at right angles to c. Along c they cost 0.052 meV per magnetic atom more, so K = −0.063 MJ/m³, to within about 0.004 from the k-points and how they are summed.", "In meV per magnetic atom, the energy along a less that along c is made of −0.055 from spin–orbit coupling in second variation with smearing, +0.000 from removing the smearing and +0.004 from the dipolar fields between the atoms (without a sample's shape). Half the change in each element's spin–orbit energy is Ti +0.006, Fe −0.059, Al −0.002, Si +0.000. That splits what two elements cause together equally between them, and would add up to the first part if second order were exact.", "Orbital moments are means over a site's atoms, projected on orthogonalised (Löwdin) atomic orbitals, in second variation, and positive where parallel to the atom's spin.", "The dipolar part is summed over the spin density of the run without spin–orbit coupling. It leaves out each atom's field on itself, taking an atom to be all the points that lie nearest to it.", "In its projected form, r²SCAN sees the spin density only along the direction that is being tested, so a tilt of the spins away from that direction has no exchange field.", "The finest k-mesh has 1,440 points. The directions' energies are summed on it by tetrahedra, which have no smearing but converge more slowly with the k-mesh. The density, the spin and orbital moments and the elements' shares have a Gaussian smearing of 0.1 eV. The PAW data and the cutoff, of 561 eV, are the defaults of the DFT code.", "The remaining notes are on the crystal's structure and ground state.", "Against the structure on which the magnetic orders were first compared, the lowest one's relaxation shifts atoms by up to 0.05 Å."]}, "run_times": {"this_property": ["r²SCAN single point (18 atoms, 180 k-points, spin-polarised): 28 s on 4 vCPUs (Intel Xeon).", "NumPy and SciPy, dipolar sum over the spin density: 8 s on 4 vCPUs (Intel Xeon).", "r²SCAN single point with force-theorem magnetic anisotropy, continued from the converged state (18 atoms, 180 k-points, 1,440-point k-mesh for the non-self-consistent bands, spin-polarised): 5.1 min on 4 vCPUs (Intel Xeon).", "Together these used 23 vCPU-minutes."]}}